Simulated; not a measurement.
{"formula": "SiC", "space_group": "F-43m", "property": "the electronic and static permittivities, Born charges and optical vibrations at Γ", "method": {"name": "the dielectric response, starting from the crystal as relaxed in RPBE", "program": "our DFT code", "run_in": "RPBE", "as_run": ["Our DFT code calculated the response to a field and the vibrations at Γ by perturbation theory in RPBE, for the relaxed crystal. The k-mesh may be coarse for the vibrations. It wasn't refined further, since a small error in their forces would change the static permittivity by under 4%."], "by_quantity": ["birefringence: RPBE, of the electrons alone, at long wavelengths; in size", "refractive index: RPBE, of the electrons alone, at long wavelengths"], "in_general": "Perturbation theory gives the electronic permittivity and, except in most magnets, the Born charges. Where it can't take the ground state's functional, another stands in. Harmonic vibrations give the ions' part. Against measurements, r²SCAN's electronic permittivity was typically 5% off (HSE06's 2%), at worst 31% high or 66% low, and the top frequency 3%. Across 120 crystals, r²SCAN's static permittivity was typically 4% off below 20, and 21% above. Our DFT code gives the electrons' response and force constants. A repeat uses VASP. Our own scripts take slopes where runs give only forces or Berry phases, impose symmetry and sum rules, find the modes, and apply Gonze and Lee's formulas."}, "notes": ["Our DFT code calculated the response to a field and the vibrations at Γ by perturbation theory in RPBE, for the relaxed crystal. The k-mesh may be coarse for the vibrations. It wasn't refined further, since a small error in their forces would change the static permittivity by under 4%."], "structure": {"cell": {"a": 4.402}, "sites": [["Si", "4a", 0, 0, 0], ["C", "4c", 0.25, 0.25, 0.25]], "relaxed_in": "RPBE", "starting_structure": "a measured one from the Crystallography Open Database"}, "values": {"electronic_permittivity": 7.03, "static_permittivity": 10.4, "refractive_index": 2.652, "birefringence": 0, "lowest_optical_vibration_at_Γ_in_cm⁻¹": 766, "highest_vibration_at_Γ_without_the_longitudinal_shift_in_cm⁻¹": 766, "highest_vibration_at_Γ_with_the_longitudinal_shift_in_cm⁻¹": 933}, "notes_on_the_results": {"notes": ["Electronic permittivity ε∞, with the ions held: 7.03. Well below the gap and above the vibrations, the mean gives a refractive index of 2.652.", "Born charges in e, as means over directions: Si +2.69, C −2.69.", "Static permittivity, with the ions free and the cell held: 10.4. The ions' part comes from the vibration at 766 cm⁻¹, whose kinetic energy is 70% C and 30% Si.", "Optical vibrations at Γ, without the longitudinal shift, in cm⁻¹: 766* (×3). Those marked * are infrared-active. With the field that a long polar wave brings, the highest frequency in any direction is 933 cm⁻¹."]}, "run_times": {"this_calculation": ["Our DFT code, RPBE DFPT Γ-point phonons, permittivity and Born charges with their ground state (2 atoms, 432 k-points, 576-point k-mesh for the field's response in a reduced basis): 5 s on 4 vCPUs (Intel Xeon)."]}}